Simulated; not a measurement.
{"formula": "Cu9SbAs2S12", "space_group": "I-42m", "property": "Seebeck coefficient against doping and temperature", "of": {"carriers": "electrons"}, "method": {"name": "Boltzmann equation at a constant relaxation time, on HSE06's bands with spin–orbit coupling, as our own script fitted them to its levels and r²SCAN's", "program": "The DFT code and BoltzTraP2 26.3.1", "known_error": "In our tests on five undoped semimetals at 300 K, it had the wrong sign in two, and missed the measured coefficients by 8 to 79 μV/K, while it gave another, Fe₂VAl, a false gap of about 1 eV. In later tests with the DFT code on ScAs and WSi₂, whose bands overlap by over 1 eV, it had the right signs, and missed their small coefficients by up to 7 μV/K. In our tests on 16 doped crystals with gaps under 1 eV in r²SCAN, it missed 66 measured coefficients by 20 μV/K in the median, and nine in ten by under 70."}, "notes": ["BoltzTraP2 interpolated the bands from 173 k-points that symmetry leaves distinct, and misses further points near the edges by about 3 meV.", "Each mass is that of one parabolic band with as many electrons and the same conductivity or Seebeck coefficient. Those are of the electrons alone, and count the undoped crystal's own among them.", "The values without an axis are for grains of all orientations side by side.", "While one sign of carrier conducts, the coefficient depends on how the relaxation time changes with energy, and not on its length. The second set of values has scattering in proportion to the density of states, which in doped crystals missed measurements by more, nearly always falling short, and sometimes had the wrong sign.", "Doping only moves the Fermi level in the static crystal's bands, which is crude at 10²¹ per cm³. Phonon drag and polarons are left out, and whether the crystal can be so doped or so heated isn't calculated.", "The remaining notes are on the crystal's structure and ground state.", "r²SCAN puts Cu's and Ag's filled d levels too high, so such a compound's gap is typically 0.6 to 1.1 eV too narrow, and can close."], "caution": "Some of these results are doubtful; see the notes after them.", "values": {"net_doping_per_cm3": [1e+18, 1e+19, 1e+20, 1e+21], "seebeck_coefficient_microvolt_per_K": {"300 K": [-446, -253, -103, -32], "600 K": [-495, -355, -177, -63], "900 K": [-64, -328, -231, -92]}, "seebeck_coefficient_with_scattering_by_density_of_states_microvolt_per_K": {"300 K": [-389, -198, -50, -2], "600 K": [-464, -285, -109, -6], "900 K": [-260, -310, -155, -20]}, "seebeck_coefficient_by_axis_microvolt_per_K": {"a": {"300 K": [-453, -260, -104, -32], "600 K": [-512, -359, -180, -64], "900 K": [-131, -348, -234, -93]}, "c": {"300 K": [-404, -212, -95, -31], "600 K": [-379, -320, -152, -56], "900 K": [244, -163, -202, -78]}}, "conductivity_over_relaxation_time_1e18_per_ohm_m_s": {"300 K": [0.055, 0.54, 4.7, 30], "600 K": [0.051, 0.46, 4.3, 28], "900 K": [0.26, 0.48, 3.8, 27]}, "conductivity_over_relaxation_time_by_axis_1e18_per_ohm_m_s": {"a": {"300 K": [0.07, 0.69, 6.3, 41], "600 K": [0.067, 0.62, 5.8, 40], "900 K": [0.32, 0.63, 5.2, 37]}, "c": {"300 K": [0.026, 0.23, 1.5, 6.2], "600 K": [0.019, 0.16, 1.2, 6.1], "900 K": [0.14, 0.16, 1.0, 5.7]}}, "undoped_seebeck_coefficient_microvolt_per_K": {"300 K": -128, "600 K": -18, "900 K": 2}, "undoped_seebeck_coefficient_with_scattering_by_density_of_states_microvolt_per_K": {"300 K": -730, "600 K": -363, "900 K": -230}, "undoped_seebeck_coefficient_by_axis_microvolt_per_K": {"a": {"300 K": -279, "600 K": -113, "900 K": -68}, "c": {"300 K": 362, "600 K": 346, "900 K": 297}}, "undoped_conductivity_over_relaxation_time_1e18_per_ohm_m_s": {"300 K": 1.5e-05, "600 K": 0.019, "900 K": 0.25}, "undoped_conductivity_over_relaxation_time_by_axis_1e18_per_ohm_m_s": {"a": {"300 K": 1.8e-05, "600 K": 0.023, "900 K": 0.31}, "c": {"300 K": 1.1e-05, "600 K": 0.012, "900 K": 0.15}}, "undoped_carriers_of_each_sign_per_cm3": {"300 K": 160000000000000.0, "600 K": 2.2e+17, "900 K": 3.4e+18}, "fermi_level_above_the_conduction_band_bottom_eV": {"300 K": [-0.07, -0.01, 0.09, 0.34], "600 K": [-0.2, -0.08, 0.06, 0.33], "900 K": [-0.26, -0.18, 0.01, 0.3]}, "conductivity_mass_in_electron_masses": {"300 K": [0.51, 0.52, 0.6, 0.95], "600 K": [0.6, 0.61, 0.66, 0.99], "900 K": [0.7, 0.71, 0.75, 1.1]}, "seebeck_mass_in_electron_masses": {"300 K": [0.69, 0.7, 0.81, 1.1], "600 K": [0.79, 0.79, 0.84, 1.1], "900 K": [0.87, 0.87, 0.9, 1.1]}, "highest_power_factor_over_relaxation_time_1e10_W_per_m_K2_s": {"300 K": 5.0, "600 K": 14, "900 K": 25}, "doping_at_that_power_factor_per_cm3": {"300 K": 1e+20, "600 K": 2e+20, "900 K": 4e+20}, "seebeck_coefficient_at_that_power_factor_microvolt_per_K": {"300 K": -96, "600 K": -135, "900 K": -140}, "with_a_coefficient_of_at_least_100_microvolt_per_K": {"highest_power_factor_over_relaxation_time_1e10_W_per_m_K2_s": {"300 K": 5.0}, "doping_at_that_power_factor_per_cm3": {"300 K": 1e+20}, "seebeck_coefficient_at_that_power_factor_microvolt_per_K": {"300 K": -102}}, "gap_of_these_bands_eV": 0.62}, "structure": {"cell": {"a": 5.295, "c": 31.734}, "sites": [["Cu", "2a", 0, 0, 0], ["Cu", "4d", 0, 0.5, 0.25], ["Cu", "4e", 0, 0, 0.3316], ["Cu", "8h", 0, 0.5, 0.0864], ["Sb", "2b", 0, 0, 0.5], ["As", "4e", 0, 0, 0.1679], ["S", "8i", 0.2394, 0.2394, 0.0452], ["S", "8i", 0.2461, 0.2461, 0.2094], ["S", "8i", 0.2514, 0.2514, 0.3732]], "relaxed_in": "r²SCAN", "starting_structure": "a calculated one from the Materials Project"}, "ground_state": {"method": "r²SCAN", "program": "dft", "energy_above_hull_meV_per_atom": 22, "magnetic_order": "none"}, "notes_on_the_results": {"notes": ["The bands are r²SCAN's, corrected by a fit to HSE06's own levels at 48 k-points. Near the edges the fit misses a point that is left out of it by about 13 meV, on average.", "The bands have a gap of 0.62 eV, against an overlap of 0.09 eV in r²SCAN with spin–orbit coupling.", "Within 0.3 eV of their bottom, the conduction bands have minima at the zone-boundary point k = (0.5, 0.5, 0) (2 valleys), at the zone-boundary point k = (0.5, 0.5, 0.5) (2 valleys, 0.08 eV higher), at Γ (one valley, 0.09 eV higher) and at the zone-boundary point k = (0.5, 0.5, 0) (2 valleys, 0.26 eV higher). Here k is in the reciprocal axes of the conventional cell. Valleys with a barrier of under 15 meV between them count as one.", "If the real crystal has a gap, even HSE06 may leave it too narrow or closed, since the structure was relaxed without one, which can move the bonds that set it.", "The undoped crystal's own electrons and holes change the coefficient by 10 μV/K or more up to 10¹⁸ per cm³ at 600 K and up to 10¹⁹ at 900 K, and the second set's often at heavier doping and lower temperature too. Those values hang on the gap, and on giving electrons and holes the same relaxation time.", "The undoped values hang on the gap, and the coefficient above all on the assumption that electrons and holes have the same relaxation time. At 900 K the two sets disagree even in its sign, so the bands alone don't settle it. At 300 K they hold only for a perfect crystal, since a real one's defects can outnumber so few carriers. At 300 K the coefficient can be tens of μV/K off, since the sums count no state over 18 kT from the Fermi level.", "The highest power factor is sought among the dopings of 10¹⁷ to 10²¹ per cm³ that give the coefficient the carriers' own sign, and leave the Fermi level within 0.5 eV of the gap. At 300 K its coefficient is under 100 μV/K in size, so the carriers' own conduction of heat would leave a poor thermoelectric."]}, "run_times": {"this_property": ["r²SCAN+SOC single point with band energies, 12 runs (24 atoms, 128 k-points): from 45 s (bands at 6 k-points) to 2.0 min (bands at 44 k-points) on 16 vCPUs (AMD EPYC), summing to 17 min.", "Gaussian-process model of a hybrid's correction to the bands, 4 runs: 2 to 3 s each on 4 vCPUs (Intel Xeon), summing to 10 s.", "HSE06+SOC single point with band energies, 7 runs (24 atoms, 25 k-points, bands at 6 k-points, light settings): 7.3 to 9.5 min each on 16 vCPUs (AMD EPYC), summing to 56 min.", "BoltzTraP2, band interpolation and Boltzmann transport (24 atoms, 30 bands, 173 irreducible k-points): 7 s on 4 vCPUs (Intel Xeon).", "BoltzTraP2, band interpolation and search for valleys (24 atoms, 30 bands, 173 irreducible k-points): 7 s on 4 vCPUs (Intel Xeon).", "Together these used 20 vCPU-hours."]}}